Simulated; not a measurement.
{"formula": "AgMo(SO4)2", "space_group": "C2/m", "property": "relaxed structure and formation energy", "method": {"name": "r²SCAN+U (U = 2.7 eV on Mo)", "program": "dft", "known_error": "On oxides and halides with a U in our tests, it missed measured formation enthalpies by 0.03 eV per atom and volumes by 1% on average. Its competing phases and elements may have used any of our builds. Put on one zero, their energies agreed within 0.13 meV per atom in nine of ten, but about one magnetic run in fifty ended in another state."}, "notes": ["A learned potential took the relaxation's first steps, and DFT finished it. No distortion of lower symmetry was looked for, except any that an order of spins or orbitals brings, so the crystal may be unstable against one.", "The hull is built from a list of measured and predicted phases of these elements, in the same method. Most of those were relaxed by a learned potential and then loosely by DFT, which in a few left the potential's cell as it was.", "The energies of the metals with a U, and of O₂, F₂ and Cl₂, each have a shift that is fitted to measured formation enthalpies.", "A label such as O1 counts that element's sites, in the structure's order.", "The formation energy is relative to fcc Ag, Mo's fitted energy, orthorhombic S₈ and O₂'s fitted energy.", "Our list of phases has no other structure of this formula, so none was compared.", "Its gap is called direct or indirect in the zone of the magnetic cell, which is twice as large as the crystal's primitive cell and folds its bands.", "The gap in r²SCAN+U may be too narrow, but a U on Mo or W can also open a gap in a crystal that is really a metal.", "r²SCAN+U can choose the wrong magnetic order, or give one to a crystal that really has none."], "values": {"formation_energy_eV_per_atom": -1.517, "energy_above_hull_meV_per_atom": 0, "band_gap_eV": 3.97, "gap_is_direct": false, "least_direct_gap_eV": 4.02, "density_g_per_cm3": 4.09, "volume_Å3_per_atom": 13.41, "magnetic_order": "antiferromagnetic", "kind_of_order_is_decided_in_this_method": true, "net_moment_μB_per_formula_unit": 0.0, "dimensions_of_bonding": 3, "is_polar": false, "nearest_neighbours_Å": {"S–O": 1.44, "Mo–O": 2.1, "Ag–O": 2.39}, "neighbours": {"Ag": "6 O (2 at 2.39 and 4 at 2.61 Å)", "Mo": "6 O (2 at 2.10 and 4 at 2.13 Å) [MoO₆ octahedron, angles 86 to 94°]", "S": "4 O (1 at 1.44, 1 at 1.48 and 2 at 1.50 Å)", "O1": "1 S at 1.48 Å and 1 Mo at 2.10 Å (S–O–Mo 139°)", "O2": "1 S at 1.44 Å and 1 Ag at 2.39 Å (S–O–Ag 137°)", "O3": "1 S at 1.50 Å, 1 Mo at 2.13 Å (S–O–Mo 132°) and 1 Ag at 2.61 Å"}, "shortest_distances_of_other_pairs_Å": {"Ag–Mo": 3.69}, "lowest_mixture_of_other_formulas": [{"formula": "MoO(SO4)", "space_group": "P-1", "share_of_atoms": 0.583, "formation_energy_eV_per_atom": -1.719, "structure_is_from": "Alexandria"}, {"formula": "Ag2S2O7", "space_group": "P-1", "share_of_atoms": 0.373, "formation_energy_eV_per_atom": -1.176, "structure_is_from": "the Materials Project"}, {"formula": "Ag3SO4", "space_group": "Fm-3m", "share_of_atoms": 0.025, "formation_energy_eV_per_atom": -0.975, "structure_is_from": "our own calculations"}, {"formula": "AgS2", "space_group": "Pa-3", "share_of_atoms": 0.018, "formation_energy_eV_per_atom": -0.08, "structure_is_by_analogy": true}], "energy_above_that_mixture_meV_per_atom": -49}, "structure": {"cell": {"a": 8.206, "b": 5.316, "c": 7.377, "beta": 90.01}, "sites": [["Ag", "2a", 0, 0, 0], ["Mo", "2c", 0, 0, 0.5], ["S", "4i", 0.3586, 0, 0.7225], ["O", "4i", 0.2503, 0, 0.5619], ["O", "4i", 0.276, 0, 0.8949], ["O", "8j", 0.0336, 0.2726, 0.2916]], "relaxed_in": "r²SCAN+U (U = 2.7 eV on Mo)", "before_relaxation": {"source": "a calculated one from the Alexandria database", "space_group": "P-3m1", "cell": {"a": 5.268, "c": 7.171}, "sites": [["Ag", "1a", 0, 0, 0], ["Mo", "1b", 0, 0, 0.5], ["S", "2d", "1/3", "2/3", 0.2366], ["O", "2d", "1/3", "2/3", 0.0348], ["O", "6i", 0.1791, 0.8209, 0.308]]}}, "notes_on_the_results": {"notes": ["The crystal's relaxation began in space group P-3m1 with 12 atoms in the primitive cell, and didn't keep that symmetry.", "Occupations of the d shells' natural orbitals, out of 1 for each spin, with U = 2.7 eV on Mo: Mo, majority 0.98 × 3, 0.26 × 2 and minority 0.23, 0.22, 0.09 × 2, 0.07."]}, "run_times": {"relaxation_and_ground_state": ["The learned potential PET-MAD, first guess at the structure, which DFT may not use (12 atoms): 20 s on 4 vCPUs (AMD EPYC).", "r²SCAN+U single point, 5 runs (spin-polarised): from 7 s (12 atoms, 72 k-points, light settings) to 17 s (12 atoms, 240 k-points, light settings) on 4 vCPUs (AMD EPYC), summing to 69 s.", "r²SCAN+U single point, 23 runs (spin-polarised): from 5 s (12 atoms, 4×4×4 k-mesh, light settings) to 1.9 min (24 atoms, 32 k-points, light settings) on 16 vCPUs, summing to 8.3 min.", "r²SCAN+U relaxation, 2 runs (12 atoms, 72 k-points, spin-polarised): 17 s (6 steps) and 18 s (4 steps) on 4 vCPUs (AMD EPYC).", "r²SCAN+U relaxation, 6 runs (spin-polarised): from 10 s (12 atoms, 288 k-points, 2 steps) to 1.9 min (24 atoms, 144 k-points, 15 steps) on 16 vCPUs, summing to 3.5 min.", "r²SCAN+U single point (12 atoms, 72 k-points, light settings): 6 s on 4 vCPUs (AMD EPYC).", "r²SCAN+U single point with band energies, 2 runs (24 atoms, 128 k-points, spin-polarised): 32 s (bands at 67 k-points) and 70 s (bands at 130 k-points) on 16 vCPUs (Intel Xeon).", "r²SCAN+U single point with band energies (24 atoms, 128 k-points, bands at 15 k-points, spin-polarised): 86 s on 4 vCPUs (Intel Xeon).", "Together these used 3.8 vCPU-hours."]}}